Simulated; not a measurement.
{"formula": "SrMnP2O7", "space_group": "P2_1/c", "property": "effective masses", "method": {"name": "r²SCAN+U without spin–orbit coupling or phonons, as the bare bands' conductivity masses, averaged over each edge's carriers at 300 K", "program": "The DFT code and BoltzTraP2 26.3.1"}, "notes": ["A carrier's mass is the harmonic mean over directions.", "The distance to the next band is the least at one k-point, among the states within 0.1 eV of the edge.", "The moments are held in their order, which a real crystal may have lost at 300 K. Another order, even of nearly the same energy, can halve or double a heavy mass.", "Values are capped at 50 mₑ. A heavier mass is only rough, and the interpolation's noise can make it far too light.", "These masses can depend strongly on the U, and with the same U two codes differed by a quarter in one of our tests. Real carriers in such a crystal may hop as small polarons, which are left out.", "The remaining notes are on the crystal's structure and ground state.", "In our tests on oxides of divalent Mn or Ni, the gap in r²SCAN with a U was mostly too narrow, by up to 1.8 eV.", "r²SCAN+U can choose the wrong magnetic order, or give one to a crystal that really has none."], "caution": "Some of these results are doubtful; see the notes after them.", "values": {"electron_mass_mₑ": 0.59, "electron_masses_by_direction_mₑ": {"at 21° from [10−1]": 0.56, "across that direction": 0.6}, "electron_density_of_states_mass_mₑ": 0.57, "effective_density_of_conduction_states_at_300_K_per_cm3": 1.1e+19, "distance_to_the_next_conduction_band_of_its_spin_eV": 0.45, "hole_mass_mₑ": "over 50", "hole_masses_by_direction_mₑ": {"at 24° from the normal to the ab plane": "over 50", "at 24° from a": "over 50", "along b": "over 50"}, "hole_density_of_states_mass_mₑ": 27, "effective_density_of_valence_states_at_300_K_per_cm3": 3.5e+21, "distance_to_the_next_valence_band_of_its_spin_eV": 0.0}, "structure": {"cell": {"a": 5.389, "b": 8.413, "c": 13.901, "beta": 113.06}, "sites": [["Sr", "4e", 0.0607, 0.1666, 0.2747], ["Mn", "4e", 0.4252, 0.1474, 0.6019], ["P", "4e", 0.212, 0.7065, 0.022], ["P", "4e", 0.4127, 0.5336, 0.6686], ["O", "4e", 0.0527, 0.1701, 0.4672], ["O", "4e", 0.201, 0.6963, 0.9111], ["O", "4e", 0.2881, 0.6108, 0.5537], ["O", "4e", 0.2851, 0.0592, 0.7868], ["O", "4e", 0.2792, 0.6147, 0.7346], ["O", "4e", 0.3295, 0.1395, 0.1539], ["O", "4e", 0.4442, 0.6059, 0.097]], "relaxed_in": "r²SCAN+U (U = 1.7 eV on Mn)", "starting_structure": "a calculated one from the Materials Project"}, "ground_state": {"method": "r²SCAN+U", "program": "dft", "energy_above_hull_meV_per_atom": 0, "magnetic_order": "antiferromagnetic"}, "notes_on_the_results": {"notes": ["Holes: 68 mₑ at 24° from the normal to the ab plane, 400 at 24° from a and 580 along b, with a harmonic mean of 160. Their density-of-states mass, with all bands and valleys, is 27.2 mₑ. Two bands of one spin meet at the edge, to within 5 meV.", "The magnetic cell is twice as large as the crystal's primitive cell. That folds the bands, so the next band can be the same one, brought from another wavevector.", "A check of the slopes at some points suggests that the interpolation makes the holes about 12% too heavy."], "on_the_method": {"known_error": "We have no test on magnets or on bands as narrow as its holes', whose masses depend strongly on the functional and the U, and whose real carriers often hop as small polarons."}}, "run_times": {"this_property": ["r²SCAN+U single point with band energies, 9 runs (88 atoms, 36 k-points, spin-polarised): from 50 s (bands at 1 k-point) to 12 min (bands at 160 k-points) on 16 vCPUs, summing to 55 min.", "BoltzTraP2, band interpolation and Boltzmann transport (88 atoms, 12 bands, 270 irreducible k-points): 6 s on 4 vCPUs (AMD EPYC).", "Together these used 15 vCPU-hours."]}}